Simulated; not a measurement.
{"formula": "In3NpBr6", "space_group": "P2_1/c", "property": "orbital make-up of the electronic states", "method": {"name": "r²SCAN+U (U = 1 eV on Np), with Löwdin's projections of the states", "program": "dft", "known_error": "We haven't tested it with a U on an f shell, and without a U another choice of orbitals often changes a share by 10 to 60% of itself, and typically moves a centre by 0.1 eV, or by 0.3 for an early metal's d and 0.7 for a metal's p."}, "notes": ["The DFT code projects the states on free atoms' orbitals, made orthogonal by Löwdin's method, and our own script averages over energy, so counts and shares are approximate.", "A shell's centre is the mean energy of the middle 80% of its filled states, over all its element's atoms, and its marks are the means around their 10% and 90% points. Its count includes its share of the bonds, so a formally empty shell has one too.", "Energies are from the valence-band top, and states are counted down to −12 eV, or −17 for In 5s, In 5p, Np 6d and Br 4p. A shell may have gaps between its marks, so its centre is a mean and needn't be a level. Weight in a distant band can pull a mark far out, and the centre too.", "The U lowers the filled states of the shell that it acts on and raises the empty ones, so these figures depend on its size.", "In reality the 5f states of Np are much changed by spin–orbit coupling and by correlation, which are left out, so their figures are only a rough guide.", "The shares of the highest filled and the lowest empty state are means over any states that are degenerate with them. Those within 0.3 eV can differ, since a flatter band nearby can outweigh that state.", "The rest of the states lies in shells that aren't named, such as most elements' outer s, or in no orbital, as between the atoms. Most metals' empty p shells aren't projected on, so their neighbours' counts and shares take in part of that weight.", "The d shell of Np is wide enough to take in part of the neighbours' states, so its weight in the filled states can be too high.", "These states are calculated without spin–orbit coupling, which would split Br 4p and In 5p.", "The remaining notes are on the crystal's structure and ground state.", "The ground state's moments on neptunium are the spins alone, without the orbital moments that spin–orbit coupling brings. The real moments on neptunium, and their order, may be quite different, or they may vanish.", "With spin–orbit coupling a gap in r²SCAN+U is usually too narrow, so it needn't be nearer the real one than the gap without.", "r²SCAN+U can choose the wrong magnetic order, or give one to a crystal that really has none."], "caution": "The crystal's structure or ground state is in some doubt; see the notes after the results.", "values": {"filled_shells": {"In 5s": {"electrons_per_atom": 1.9, "centre_eV": -2.68, "lower_mark_eV": -4.7, "upper_mark_eV": -0.7}, "In 5p": {"electrons_per_atom": 0.8, "centre_eV": null, "lower_mark_eV": null, "upper_mark_eV": -1.8}, "Np 6d": {"electrons_per_atom": 1.7, "centre_eV": null, "lower_mark_eV": null, "upper_mark_eV": -1.8}, "Np 5f": {"electrons_per_atom": 4.2, "centre_eV": -0.48, "lower_mark_eV": -1.9, "upper_mark_eV": -0.2}, "Br 4p": {"electrons_per_atom": 5.3, "centre_eV": -2.65, "lower_mark_eV": -4.0, "upper_mark_eV": -1.5}}, "shares_within_0.3_eV_of_the_valence_band_top_percent": {"Np 5f": 73, "Br 4p": 19, "In 5s": 6, "In 5p": 1, "the rest": 1}, "shares_within_0.3_eV_of_the_conduction_band_bottom_percent": {"Np 5f": 80, "In 5p": 13, "Br 4p": 3, "Np 6d": 1, "the rest": 3}, "shares_of_the_highest_filled_state_percent": {"Np 5f": 59, "Br 4p": 29, "In 5s": 11, "In 5p": 1, "the rest": 1}, "shares_of_the_lowest_empty_state_percent": {"In 5p": 44, "Np 5f": 42, "Np 6d": 4, "Br 4p": 3, "In 5s": 2, "the rest": 6}, "other_spins_edge_below_the_valence_band_top_eV": 0.52, "other_spins_edge_above_the_conduction_band_bottom_eV": 0.11, "top_and_bottom_have_opposite_spins": false}, "structure": {"cell": {"a": 7.591, "b": 8.76, "c": 12.843, "beta": 120.01}, "sites": [["In", "2a", 0, 0, 0], ["In", "4e", 0.1929, 0.0859, 0.7293], ["Np", "2d", 0.5, 0, 0.5], ["Br", "4e", 0.1323, 0.1604, 0.4553], ["Br", "4e", 0.258, 0.7231, 0.4143], ["Br", "4e", 0.4132, 0.0686, 0.2573]], "relaxed_in": "r²SCAN+U (U = 1 eV on Np)", "starting_structure": "a calculated one from the Alexandria database"}, "ground_state": {"method": "r²SCAN+U", "program": "dft", "energy_above_hull_meV_per_atom": 37, "magnetic_order": "ferromagnetic", "kind_of_order_is_decided_in_this_method": false}, "notes_on_the_results": {"notes": ["Part of In 5p lies far down, among the s bands, which pull its lower mark down to −14.7 eV, and can pull its centre too, which comes out at −4.43 eV, so neither is given as a value.", "Part of Np 6d lies far down, among the s bands, which pull its lower mark down to −14.8 eV, and can pull its centre too, which comes out at −4.62 eV, so neither is given as a value.", "The remaining notes are on the crystal's structure and ground state.", "The magnetic order is undecided, since the lowest states are too close to rank with confidence. The spins lie 7.6 Å or more apart and hardly couple, so they would be paramagnetic at all but the lowest temperatures.", "The gap depends on the order: in r²SCAN+U and on the same k-points, another state, with opposed spins and no net moment, has a gap that is 0.09 eV wider.", "The electrons with a U may settle in several states, and this is the lowest that a search found in this cell."]}, "run_times": {"this_property": ["r²SCAN+U single point with density of states (20 atoms, 36 k-points, 280-point k-mesh for the density of states, spin-polarised): 4.3 min on 16 vCPUs (Intel Xeon)."]}}